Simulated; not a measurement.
{"material": "amorphous Hf₅₀Si₂₄Ba₁₅Ti₁₁ oxide", "nominal_atomic_percent": {"Ba": 5.26, "Hf": 17.54, "O": 64.91, "Si": 8.42, "Ti": 3.86}, "how_its_cells_were_made": "The learned potential PET-MAD-S 1.6 cooled 6 melts of about 99 atoms (starting temperature 4300 to 4500 K) at 94 to 98 K/ps, with its pressure corrected to DFT's, to 45% of their starting temperature, and then to 300 K in a few ps. VASP, in r²SCAN+rVV10 without spin, then relaxed each glass's atoms and volume at 0 K. Springs kept the hot anions from pairing. So fast a quench leaves more disorder than a real glass has, and the composition may really crystallise or unmix.", "cell": "Number 4 of 6. One cell's values scatter about the glass's.", "atoms_in_the_cell": {"Ba": 6, "Hf": 17, "O": 64, "Si": 8, "Ti": 4}, "structure": {"method": "A learned potential's quench, last relaxed in r²SCAN+rVV10 by our DFT code.", "cubic_cell_side_angstrom": 11.295, "positions_angstrom": {"Ba": [[1.97, 10.17, 11.05], [3.62, 4.91, 3.08], [9.84, 10.95, 8.11], [7.62, 4.96, 0.73], [4.03, 5.06, 6.81], [10.71, 7.24, 9.25]], "Hf": [[0.69, 6.0, 5.65], [4.85, 7.8, 1.3], [2.95, 5.41, 10.69], [1.82, 9.31, 7.26], [9.52, 9.51, 4.63], [1.9, 8.21, 3.74], [7.08, 3.76, 4.71], [9.13, 1.4, 4.5], [0.52, 11.03, 2.93], [4.76, 7.88, 9.28], [0.23, 3.73, 8.44], [3.04, 2.21, 9.24], [8.53, 3.63, 7.6], [8.32, 6.86, 6.37], [1.71, 1.25, 5.98], [9.94, 5.86, 3.34], [6.44, 11.04, 2.84]], "O": [[6.54, 7.22, 2.33], [3.9, 9.41, 8.06], [3.51, 0.35, 6.21], [0.06, 4.5, 4.03], [7.82, 0.01, 1.31], [10.0, 4.96, 7.85], [3.76, 0.29, 9.47], [2.49, 6.41, 4.91], [8.98, 7.74, 3.37], [1.19, 6.31, 11.17], [7.54, 4.97, 6.33], [9.91, 6.17, 5.4], [9.0, 3.0, 5.61], [5.27, 4.32, 4.71], [3.84, 8.38, 10.98], [5.8, 0.28, 7.78], [0.86, 9.35, 8.96], [7.29, 2.21, 8.86], [1.56, 4.13, 1.02], [1.23, 4.64, 6.93], [8.42, 8.83, 11.06], [0.18, 9.55, 4.35], [4.69, 2.69, 8.2], [6.7, 2.5, 6.48], [7.96, 0.06, 10.01], [3.37, 6.45, 9.1], [5.82, 9.74, 9.64], [7.39, 9.55, 3.72], [0.83, 10.89, 6.71], [5.83, 9.73, 1.3], [7.44, 4.78, 9.17], [1.55, 9.56, 2.18], [8.19, 4.85, 3.38], [9.32, 8.63, 6.37], [2.94, 9.24, 5.28], [2.15, 4.04, 9.4], [7.25, 1.5, 3.73], [9.02, 11.16, 5.7], [0.37, 6.99, 3.57], [5.83, 6.71, 7.9], [2.2, 0.14, 4.13], [8.64, 2.25, 0.03], [3.54, 7.73, 2.69], [10.38, 5.42, 1.38], [1.28, 1.71, 2.29], [1.64, 2.06, 7.83], [10.93, 0.16, 0.96], [10.08, 2.36, 8.15], [3.95, 1.59, 1.48], [9.72, 11.08, 3.15], [3.89, 3.3, 11.03], [10.95, 4.38, 10.33], [6.32, 6.96, 10.35], [9.96, 2.28, 2.68], [2.07, 2.89, 4.7], [6.02, 1.66, 11.02], [1.77, 1.54, 10.78], [0.88, 7.64, 6.82], [8.28, 7.15, 8.41], [5.81, 3.51, 1.68], [4.33, 5.9, 0.74], [6.95, 7.36, 5.02], [4.8, 10.77, 3.93], [11.28, 1.41, 4.77]], "Si": [[3.49, 10.74, 4.85], [7.53, 1.57, 10.38], [5.05, 2.54, 0.71], [4.83, 10.66, 8.71], [0.28, 5.02, 0.37], [6.03, 1.89, 7.76], [7.01, 6.32, 8.99], [7.34, 7.88, 3.55]], "Ti": [[2.29, 2.34, 0.94], [7.24, 10.0, 11.17], [9.46, 1.02, 1.41], [0.57, 2.82, 3.7]]}}, "density": {"method": "The volume that VASP's r²SCAN+rVV10 gave after the learned potential's quench.", "known_error": "It was 4% from the measured density (root mean square) in 45 oxide glasses and dense films.", "g_per_cm3": 6.1}, "thermal_conductivity": {"method": "Calculated by the harmonic theory of Allen and Feldman, in r²SCAN+rVV10 without spin, by our plane-wave PAW DFT code. That relaxed the cell's atoms again at its volume, to 0.003 eV/Å, and found its force constants by perturbation theory, at 500 eV and Γ. They were interpolated to 4×4×4 wavevectors, with the long-ranged forces of the Born charges. A mode's diffusivity sums its couplings to the others by the heat flux, and we gave that sum's delta function a Gaussian's standard deviation of 1.1 meV, which is four spacings of the lower half of the modes. The modes have Bose–Einstein statistics, and the structure is frozen at every temperature. Anharmonicity, the long free paths of sound waves, any electrons' heat and a film's interfaces are left out.", "known_error": "It usually reads low, and it failed its check on films. For about 55 bulk oxide glasses at room temperature, it gave a median 0.8 of the measured value, and 0.65 to 1.1 for eight in ten. About a quarter of those were measured as diffusivities, which we multiplied by our own heat capacities. For 19 oxide and nitride films the median was 0.8 too, but that range was 0.5 to 1.6, and it predicted the changes between one laboratory's films no better than assuming none. In–Zn and In–Ga–Zn oxides read 0.45 to 0.75, and no oxide of Hf or Zr could be checked. Other temperatures are nearly unchecked, and the cold values can be much lower still, as Si₃N₄'s was at 100 K.", "at_300_k_w_per_m_k": 0.561, "along_x_y_and_z_at_300_k_w_per_m_k": [0.562, 0.555, 0.566], "by_temperature_w_per_m_k": {"100 K": 0.306, "150 K": 0.401, "200 K": 0.47, "250 K": 0.522, "300 K": 0.561, "400 K": 0.611, "500 K": 0.64, "600 K": 0.658}}, "dielectric_response": {"method": "Perturbation theory in r²SCAN+rVV10 by our DFT code, on a shifted 2×2×2 mesh, with the ions' part from the harmonic modes at Γ. One soft mode can dominate that part in a cell.", "known_error": "These weren't themselves checked against measurements. In 356 oxide cells both constants were a median 2% above those of a method in VASP, whose static constant erred by about 25% against measured oxides. That one was 1.6 to 1.8 times too high for five of nine films with much La or Zr, and only 0.4 to 0.6 of the four highest measured constants, those of Nb₂O₅, SrTa₂O₆, LaLuO₃ and a bismuth borate.", "electronic_dielectric_constant": 3.46, "static_dielectric_constant": 12.8, "mean_born_charges_e": {"Ba": 2.8, "Hf": 4.68, "O": -2.17, "Si": 3.35, "Ti": 3.94}}, "run_times": ["r²SCAN+rVV10 relaxation, perturbation theory with a field and Allen–Feldman sums in our DFT code (99 atoms): 644 s on 16 vCPUs (AMD EPYC)."]}